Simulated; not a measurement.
{"formula": "CsPaSe2Cl", "space_group": "P2_1/m", "property": "orbital make-up of the electronic states", "method": {"name": "r²SCAN+rVV10, with Löwdin's projections of the states", "program": "our DFT code", "known_error": "In our tests on 61 crystals, our DFT code and VASP agreed within 0.05 eV on a centre and 1 point on a share nine times in ten, but another choice of orbitals often changes a share by 10 to 60% of itself, and typically moves a centre by 0.1 eV, or by 0.3 for an early metal's d and 0.7 for a metal's p."}, "notes": ["Our DFT code projects the states on free atoms' orbitals, made orthogonal by Löwdin's method, and our own script averages over energy, so counts and shares are approximate.", "A shell's centre is the mean energy of the middle 80% of its filled states, over all its element's atoms, and its marks are the means around their 10% and 90% points. Its count includes its share of the bonds, so a formally empty shell has one too.", "Energies are from the valence-band top, and states are counted down to −12 eV, or −17 for Cs 5p, Pa 6d, Se 4p and Cl 3p. A shell may have gaps between its marks, so its centre is a mean and needn't be a level. Weight in a distant band can pull a mark far out, and the centre too.", "In reality the 5f states of Pa are much changed by spin–orbit coupling and by correlation, which are left out, so their figures are only a rough guide.", "The shares of the highest filled and the lowest empty state are means over any states that are degenerate with them. Those within 0.3 eV can differ, since a flatter band nearby can outweigh that state.", "The rest of the states lies in shells that aren't named, such as most elements' outer s, or in no orbital, as between the atoms. Most metals' empty p shells aren't projected on, so their neighbours' counts and shares take in part of that weight.", "The empty d shell of Cs isn't projected on, so the other atoms' shares take in part of that weight.", "The d shell of Pa is wide enough to take in part of the neighbours' states, so its weight in the filled states can be too high.", "These states are calculated without spin–orbit coupling, which would split Cs 5p and Se 4p.", "The remaining notes are on the crystal's structure and ground state.", "Few compounds of Pa have been made, so a missing competing phase is likelier than usual.", "A partly filled 5f shell has several states in r²SCAN, and a calculation can end in one that is up to 0.1 eV per atom above the lowest, with another gap and another ranking of the magnetic orders.", "r²SCAN puts the filled 5f levels of protactinium too high and the empty ones too low, so the real gap may be much wider than r²SCAN's.", "With spin–orbit coupling a gap in r²SCAN+rVV10 is usually too narrow, so it needn't be nearer the real one than the gap without.", "r²SCAN+rVV10 can choose the wrong magnetic order, or give one to a crystal that really has none."], "caution": "The crystal's structure or ground state is in some doubt; see the notes after the results.", "values": {"filled_shells": {"Cs 5p": {"electrons_per_atom": 6.0, "centre_eV": -9.13, "lower_mark_eV": -9.4, "upper_mark_eV": -9.0}, "Pa 6d": {"electrons_per_atom": 2.3, "centre_eV": null, "lower_mark_eV": null, "upper_mark_eV": -2.5}, "Pa 5f": {"electrons_per_atom": 1.8, "centre_eV": -1.05, "lower_mark_eV": -3.2, "upper_mark_eV": 0.0}, "Se 4p": {"electrons_per_atom": 4.6, "centre_eV": -2.86, "lower_mark_eV": -4.1, "upper_mark_eV": -2.0}, "Cl 3p": {"electrons_per_atom": 5.4, "centre_eV": -4.41, "lower_mark_eV": -5.0, "upper_mark_eV": -3.6}}, "shares_within_0.3_eV_of_the_valence_band_top_percent": {"Pa 5f": 98, "Pa 6d": 1, "Se 4p": 1}, "shares_within_0.3_eV_of_the_conduction_band_bottom_percent": {"Pa 5f": 81, "Pa 6d": 12, "Se 4p": 3, "Cl 3p": 1, "the rest": 4}, "shares_of_the_highest_filled_state_percent": {"Pa 5f": 99}, "shares_of_the_lowest_empty_state_percent": {"Pa 5f": 81, "Pa 6d": 12, "Se 4p": 3, "the rest": 3}}, "structure": {"cell": {"a": 9.139, "b": 4.256, "c": 9.489, "beta": 102.68}, "sites": [["Cs", "2e", 0.1799, 0.25, 0.2899], ["Pa", "2e", 0.6794, 0.25, 0.1424], ["Se", "2e", 0.1338, 0.25, 0.8967], ["Se", "2e", 0.5342, 0.25, 0.8349], ["Cl", "2e", 0.7939, 0.25, 0.4251]], "relaxed_in": "r²SCAN+rVV10", "starting_structure": "a calculated one from the Alexandria database"}, "ground_state": {"method": "r²SCAN+rVV10", "program": "our DFT code", "energy_above_hull_meV_per_atom": 45, "magnetic_order": "antiferromagnetic", "kind_of_order_is_decided_in_this_method": false}, "notes_on_the_results": {"notes": ["Part of Pa 6d lies far down, among the s bands, which pull its lower mark down to −13.4 eV, and can pull its centre too, which comes out at −4.93 eV, so neither is given as a value.", "The highest energy at which Cs 5p holds most of the states is −8.89 eV, and the next band begins 3.80 eV above that.", "The remaining notes are on the crystal's structure and ground state.", "The crystal's relaxation moved far from the starting structure.", "The ground state's moments on protactinium are the spins alone, without the orbital moments that spin–orbit coupling brings. The real moments on protactinium, and their order, may be quite different, or they may vanish.", "The magnetic order is undecided, since the lowest states are too close to rank with confidence.", "The gap depends on the order: in r²SCAN+rVV10 and on the same k-points, another state, with a net moment of 1.0 μB per formula unit, has a gap that is 0.11 eV narrower."]}, "run_times": {"this_property": ["Our DFT code, r²SCAN+rVV10 single point with density of states (20 atoms, 4×4×4 k-mesh, 294-point k-mesh for the density of states, spin-polarised): 5.3 min on 16 vCPUs (AMD EPYC)."]}}